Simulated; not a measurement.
{"formula": "Tl2V3Br8", "space_group": "C2/m", "property": "electric field gradients and quadrupole couplings", "method": {"name": "r²SCAN+U+rVV10 (U = 1 eV on V)", "program": "dft", "known_error": "In our tests on 74 crystals, none a known magnet or with a U, 83 quadrupole couplings lay typically 10% from the measured ones, but small ones can be far off, and in four salts with nearly degenerate d orbitals Fe's Mössbauer splittings were mostly 1.6 to 3 times too large."}, "notes": ["The gradients are for atoms at rest. Vzz is the tensor's principal value of largest size. A coupling is the size of eQVzz/h, for the isotope's tabulated quadrupole moment Q (Stone, IAEA, INDC(NDS)-0833, 2021). A site's number counts its element's sites in the structure's order.", "Spin–orbit coupling is left out, which can move the gradients at and beside Tl. In our tests it moved some heavy elements' by next to nothing, and Bi's in Bi₂Se₃ by over half.", "We haven't compared a gradient at Tl with measurement, so the known error doesn't cover it.", "The remaining notes are on the crystal's structure and ground state.", "In our tests on five chlorides and bromides, the gap in r²SCAN with a U was up to 1.5 eV too narrow.", "With spin–orbit coupling a gap in r²SCAN+U+rVV10 is usually too narrow, so it needn't be nearer the real one than the gap without.", "r²SCAN+U+rVV10 can choose the wrong magnetic order, or give one to a crystal that really has none."], "caution": "Some of these results are doubtful; see the notes after them.", "structure": {"cell": {"a": 15.881, "b": 7.701, "c": 6.784, "beta": 106.47}, "sites": [["Tl", "4i", 0.2604, 0, 0.8337], ["V", "2a", 0, 0, 0], ["V", "4h", 0, 0.2538, 0.5], ["Br", "4i", 0.0971, 0, 0.3935], ["Br", "4i", 0.3954, 0, 0.5613], ["Br", "8j", 0.0946, 0.2412, 0.8898]], "relaxed_in": "r²SCAN+U+rVV10 (U = 1 eV on V)", "starting_structure": "a calculated one from the Alexandria database"}, "values": {"sites": {"Tl": {"Vzz_1e21_V_per_m2": -11.0, "asymmetry": 0.03}, "V1": {"Vzz_1e21_V_per_m2": 1.97, "asymmetry": 0.08, "isotope": "51V", "quadrupole_coupling_size_MHz": 2.48, "highest_NQR_line_MHz": 0.531}, "V2": {"Vzz_1e21_V_per_m2": -0.63, "asymmetry": 0.21, "isotope": "51V", "quadrupole_coupling_size_MHz": 0.788, "highest_NQR_line_MHz": 0.168}, "Br1": {"Vzz_1e21_V_per_m2": 2.96, "asymmetry": 0.87, "Vzz_axis": "at 21° to its shortest bond (to V)", "isotope": "79Br", "quadrupole_coupling_size_MHz": 22.1, "highest_NQR_line_MHz": 12.3}, "Br2": {"Vzz_1e21_V_per_m2": -17.8, "asymmetry": 0.06, "Vzz_axis": "at 89° to its shortest bond (to V)", "isotope": "79Br", "quadrupole_coupling_size_MHz": 133, "highest_NQR_line_MHz": 66.3}, "Br3": {"Vzz_1e21_V_per_m2": -14.1, "asymmetry": 0.14, "Vzz_axis": "at 86° to its shortest bond (to V)", "isotope": "79Br", "quadrupole_coupling_size_MHz": 105, "highest_NQR_line_MHz": 52.7}}}, "ground_state": {"method": "r²SCAN+U+rVV10", "program": "dft", "energy_above_hull_meV_per_atom": 58, "magnetic_order": "ferrimagnetic", "kind_of_order_is_decided_in_this_method": false}, "notes_on_the_results": {"notes": ["By Löwdin's projections, Br1's p orbital along the axis of Vzz holds 1.80 electrons, and the two across it 1.83 each on average; Br2's p orbital along the axis of Vzz holds 1.94 electrons, and the two across it 1.78 each on average; Br3's p orbital along the axis of Vzz holds 1.88 electrons, and the two across it 1.78 each on average. These counts move charge from anions to cations, so they compare only between sites with like neighbours, and to about 0.03 electron. In our tests an imbalance of under 0.2 electron followed the gradient poorly.", "The gradients are those of the magnetic state, whose order, uneven filling of the orbitals or slight distortion can give a site a gradient or an asymmetry that the structure's symmetry forbids. Where it makes a site's atoms differ, the largest is given. Vzz runs from −0.63 to −0.55 at V2. An NQR line leaves out the hyperfine field of that order, which would split it.", "Where the asymmetry is near 1, Vzz's sign and axis say little.", "The remaining notes are on the crystal's structure and ground state.", "The magnetic order is undecided, since the lowest states are too close to rank with confidence.", "The gap depends on the order: in r²SCAN+U+rVV10 and on the same k-points, another state, with opposed spins and no net moment, has a gap that is 0.08 eV narrower.", "In its magnetic order, a distortion shifts atoms by up to 0.01 Å, which is averaged out in the structure that is given."]}, "run_times": {"this_property": ["r²SCAN+U+rVV10 single point with electric field gradients (13 atoms, 120 k-points, spin-polarised): 81 s on 16 vCPUs (Intel Xeon).", "r²SCAN+U+rVV10 single point (13 atoms, 120 k-points, spin-polarised): 29 s on 16 vCPUs (AMD EPYC).", "Together these used 29 vCPU-minutes."]}}